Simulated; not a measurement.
{"formula": "Rb2CdUTe4", "space_group": "P2/m", "property": "orbital make-up of the electronic states", "method": {"name": "r²SCAN+rVV10, with Löwdin's projections of the states", "program": "our DFT code", "known_error": "In our tests on 61 crystals, our DFT code and VASP agreed within 0.05 eV on a centre and 1 point on a share nine times in ten, but another choice of orbitals often changes a share by 10 to 60% of itself, and typically moves a centre by 0.1 eV, or by 0.3 for an early metal's d and 0.7 for a metal's p."}, "notes": ["Our DFT code projects the states on free atoms' orbitals, made orthogonal by Löwdin's method, and our own script averages over energy, so counts and shares are approximate.", "A shell's centre is the mean energy of the middle 80% of its filled states, over all its element's atoms, and its marks are the means around their 10% and 90% points. Its count includes its share of the bonds, so a formally empty shell has one too.", "In our tests against measurement (in arXiv:1505.05245 and arXiv:2007.11150), r²SCAN put the d states of Zn and Cd 1.6 to 3.2 eV too high.", "Energies are from the Fermi level, and states are counted down to −12 eV, or −17 for Rb 4p, Cd 4d, U 6d, Te 5s and Te 5p. A shell may have gaps between its marks, so its centre is a mean and needn't be a level. Weight in a distant band can pull a mark far out, and the centre too.", "In reality the 5f states of U are much changed by spin–orbit coupling and by correlation, which are left out, so their figures are only a rough guide.", "Densities of states are of both spins, and are converged to about 5%, except beside narrow peaks and in dips. Those at the Fermi level are averaged over about 0.1 eV, so beside a steep edge they take in its tail.", "The empty d shell of Rb isn't projected on, though those of Ca, Sr and Ba are. So the other atoms' figures take in part of that weight, and can read up to about a fifth higher than they would beside one of those three.", "The rest of the states lies in shells that aren't named, such as most elements' outer s, or in no orbital, as between the atoms. Most metals' empty p shells aren't projected on, so their neighbours' counts and shares take in part of that weight.", "The d shell of U is wide enough to take in part of the neighbours' states, so its weight in the filled states and at the Fermi level can be too high.", "These states are calculated without spin–orbit coupling, which would split Rb 4p and Te 5p.", "The remaining notes are on the crystal's structure and ground state.", "A partly filled 5f shell has several states in r²SCAN, and a calculation can end in one that is up to 0.1 eV per atom above the lowest, with another gap and another ranking of the magnetic orders. In our tests, r²SCAN's volumes for metals with moments on uranium ran from 4% too small to 7% too large.", "DFT can miss strong correlation in the 5f bands of uranium, so the real states at the Fermi level may be quite different.", "r²SCAN+rVV10 can give a metal moments that are too large, or that the real one lacks, and can choose the wrong order."], "caution": "The crystal's structure or ground state is in some doubt; see the notes after the results.", "structure": {"cell": {"a": 7.786, "b": 4.482, "c": 8.865, "beta": 108.27}, "sites": [["Rb", "1a", 0, 0, 0], ["Rb", "1e", 0.5, 0.5, 0], ["Cd", "1f", 0, 0.5, 0.5], ["U", "1g", 0.5, 0, 0.5], ["Te", "2m", 0.2283, 0, 0.6901], ["Te", "2n", 0.2752, 0.5, 0.2926]], "relaxed_in": "r²SCAN+rVV10", "starting_structure": "a calculated one from the Alexandria database"}, "values": {"filled_shells": {"Rb 4p": {"electrons_per_atom": 6.0, "centre_eV": -11.95, "lower_mark_eV": -12.2, "upper_mark_eV": -11.5}, "Cd 4d": {"electrons_per_atom": 10.0, "centre_eV": -8.91, "lower_mark_eV": -9.1, "upper_mark_eV": -8.8}, "U 6d": {"electrons_per_atom": 2.4, "centre_eV": null, "lower_mark_eV": null, "upper_mark_eV": -1.6}, "U 5f": {"electrons_per_atom": 2.9, "centre_eV": -1.15, "lower_mark_eV": -2.1, "upper_mark_eV": -0.5}, "Te 5s": {"electrons_per_atom": 1.8, "centre_eV": -10.82, "lower_mark_eV": -11.6, "upper_mark_eV": -9.5}, "Te 5p": {"electrons_per_atom": 4.8, "centre_eV": -2.31, "lower_mark_eV": -3.8, "upper_mark_eV": -1.2}}, "states_at_the_fermi_level_per_eV_per_atom": 0.28, "mean_states_per_eV_per_atom_in_ranges_from_the_fermi_level": {"−1.5 to 0 eV": 0.53, "−0.3 to 0 eV": 0.12, "0 to 0.3 eV": 0.39, "0 to 1.5 eV": 0.76}, "shares_at_the_fermi_level_percent": {"U 5f": 70, "Te 5p": 24, "U 6d": 2, "Te 5s": 1, "the rest": 3}, "states_at_the_fermi_level_per_eV_per_atom_of_its_element": {"Cd 4d": 0.002, "U 6d": 0.054, "U 5f": 1.58, "Te 5s": 0.004, "Te 5p": 0.13}}, "ground_state": {"method": "r²SCAN+rVV10", "program": "our DFT code", "energy_above_hull_meV_per_atom": 48, "magnetic_order": "ferromagnetic", "kind_of_order_is_decided_in_this_method": false}, "notes_on_the_results": {"notes": ["Part of U 6d lies far down, among the s bands, which pull its lower mark down to −10.8 eV, and can pull its centre too, which comes out at −3.71 eV, so neither is given as a value.", "Within 1.5 eV of the Fermi level the density of states, per eV and atom and averaged over about 0.1 eV, is highest (2.17) at +1.35 eV. Within 1.5 eV of the Fermi level it is lowest (0.061) at −0.30 eV.", "The remaining notes are on the crystal's structure and ground state.", "The ground state's moments on uranium are the spins alone, without the orbital moments that spin–orbit coupling brings. The real moments on uranium, and their order, may be quite different, and in many such metals they vanish.", "The magnetic order is undecided, since the lowest states are too close to rank with confidence."]}, "run_times": {"this_property": ["Our DFT code, r²SCAN+rVV10 single point with density of states (8 atoms, 200 k-points, 1,080-point k-mesh for the density of states, spin-polarised): 3.3 min on 16 vCPUs (Intel Xeon)."]}}